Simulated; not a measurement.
{"formula": "GdCoH3", "space_group": "Cmcm", "property": "band gap", "method": {"name": "HSE06, without phonons or spin–orbit coupling", "program": "dft", "known_error": "In our tests on 44 magnetic insulators of 3d metals, HSE06 missed the measured gap, mostly an edge of absorption, by 0.7 eV on average, and was usually too wide."}, "notes": ["Whether the gap is direct is judged in the zone of the magnetic cell, which is twice as large as the crystal's primitive cell and folds its bands.", "HSE06 can open a false gap in a magnetic chalcogenide, pnictide or intermetallic compound of V, Cr, Fe, Co or Ni that is really a metal, or make a real gap far too wide: in one of our tests three times the measured one.", "HSE06 with spin–orbit coupling isn't set up here for magnets.", "The remaining notes are on the crystal's structure and ground state.", "r²SCAN can choose the wrong magnetic order, or give one to a crystal that really has none.", "r²SCAN puts the magnetic metals Cr, Fe and Co too low in energy beside many of their compounds, so this crystal's energy above the hull may be too high."], "caution": "The crystal's structure or ground state is in some doubt; see the notes after the results.", "values": {"band_gap_eV": 0.33, "gap_type": "indirect", "least_direct_gap_eV": 0.82, "band_gap_with_spin_orbit_eV": null}, "structure": {"cell": {"a": 3.75, "b": 11.238, "c": 4.579}, "sites": [["Gd", "4c", 0, 0.1321, 0.25], ["Co", "4c", 0, 0.4194, 0.25], ["H", "4c", 0, 0.9236, 0.25], ["H", "8f", 0, 0.3176, 0.0059]], "relaxed_in": "r²SCAN", "starting_structure": "a calculated one from the Open Quantum Materials Database"}, "ground_state": {"method": "r²SCAN", "program": "dft", "energy_above_hull_meV_per_atom": 31, "band_gap_eV": 0.13, "magnetic_order": "antiferromagnetic"}, "notes_on_the_results": {"notes": ["The remaining notes are on the crystal's structure and ground state.", "In its magnetic order, a distortion strains the crystal by up to 0.3%, which is averaged out in the structure that is given.", "Calculated moments can open a gap as narrow as this crystal's in one that is really a metal, as r²SCAN's do in TaSe₂, though a real gap may also be wider."]}, "run_times": {"this_property": ["HSE06 single point with band energies, 5 runs (20 atoms, 50 k-points, spin-polarised): from 26 s to 1.7 min (both of those: bands at 21 k-points) on 16 vCPUs, summing to 5.5 min.", "PBEsol+U single point, 2 runs (20 atoms, 12 k-points, spin-polarised): 8 s each on 4 vCPUs (Intel Xeon).", "PBEsol+U search for the lowest filling of the orbitals (20 atoms, 12 k-points, spin-polarised, light settings): 34 s on 4 vCPUs (Intel Xeon).", "Together these used 92 vCPU-minutes."]}}